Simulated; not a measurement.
{"series": "Fluorite oxides with 2 Al on cation sites and 1 anion vacancy, in a cell of 32 formula units, as a (111) film at 0% strain", "what_changes": "the host", "about": "These values are gathered from the members' own records, and the series may have further members that aren't given here. A pair of members is compared in the methods that have both. The methods disagree on it if two put it in opposite orders, each by more than any stated margin, and it's otherwise too close to tell if one is within that margin. Signs are counted likewise. A percentage is null where the mean size is within the margin. Agreement between methods doesn't show that they're right.", "quantities": [{"quantity": "the monoclinic (P2₁/c) phase's energy over that of the polar phase in the film's named orientation, in meV per formula unit", "methods_and_checks": ["DFT, from structures that the learned potential PET-MAD proposed. Each semilocal functional has its own relaxations, and any other method is a single point on those of r²SCAN+rVV10. A film is a bulk cell, strained from its own composition's stress-free polar phase. This phase takes its lowest orientation on that plane in r²SCAN+rVV10, while the polar one that it's set against isn't turned. The other methods mostly keep that orientation, which needn't be their lowest. The nearest checks against measurements follow, for r²SCAN+rVV10. The tetragonal phase's energy over the monoclinic's at 0 K, against the heats of that change in hot HfO2 and ZrO2: 28% too high on 2 values (mark 30%); the change is 98% off. This missed our marks. Whether the dopants with which one lab found a high remanent polarisation (Y, La, Sr, Ba, Nd, Sm and Er) favour polar over monoclinic HfO2, at 6.25%, more than those with a low one (Al, Ga, In, Mg, Co and Ni): 42 of 42 pairs go the right way. This met our marks. The order within either group wasn't tested. Which way HfO2's phases move with more Y, Sr, Ba, Mg or Ce, against experiment: 5 of 6 go the right way. This met our marks. The wrong one is Mg's."]}, {"quantity": "the tetragonal (P4₂/nmc) phase's energy over that of the polar phase in the film's named orientation, in meV per formula unit", "methods_and_checks": ["DFT, from structures that the learned potential PET-MAD proposed. Each semilocal functional has its own relaxations, and any other method is a single point on those of r²SCAN+rVV10. A film is a bulk cell, strained from its own composition's stress-free polar phase. This phase takes its lowest orientation on that plane in r²SCAN+rVV10, while the polar one that it's set against isn't turned. The other methods mostly keep that orientation, which needn't be their lowest. The nearest checks against measurements follow, for r²SCAN+rVV10. The tetragonal phase's energy over the monoclinic's at 0 K, against the heats of that change in hot HfO2 and ZrO2: 28% too high on 2 values (mark 30%); the change is 98% off. This missed our marks. Whether the dopants with which one lab found a high remanent polarisation (Y, La, Sr, Ba, Nd, Sm and Er) favour polar over monoclinic HfO2, at 6.25%, more than those with a low one (Al, Ga, In, Mg, Co and Ni): 42 of 42 pairs go the right way. This met our marks. The order within either group wasn't tested. Which way HfO2's phases move with more Y, Sr, Ba, Mg or Ce, against experiment: 5 of 6 go the right way. This met our marks. The wrong one is Mg's."], "members": [{"member": "Hf0.5Zr0.5O2", "note": "Its own record lists a doubt. The cell that is listed as tetragonal is so only on average. It has distorted with the cell's own period, and only 61% of the Hf and Zr that could have eight bonds keep them. An undistorted tetragonal phase would lie higher.", "r²SCAN": 15.4, "PBEsol": 16.8, "LDA": 10.2, "HSE06": 16.1}, {"member": "HfO2", "note": "Its own record lists a doubt. The cell that is listed as tetragonal is so only on average. It has distorted with the cell's own period, and only 46% of the Hf and Zr that could have eight bonds keep them. An undistorted tetragonal phase would lie higher.", "r²SCAN": 20.6, "PBEsol": 21.9, "LDA": 20.0, "HSE06": 15.4}, {"member": "ZrO2", "r²SCAN": 3.2, "PBEsol": 2.6, "LDA": -9.7, "HSE06": 6.1}]}, {"quantity": "the best-oriented polar phase's energy over that of the polar phase in the film's named orientation, in meV per formula unit", "methods_and_checks": ["DFT, from structures that the learned potential PET-MAD proposed. Each semilocal functional has its own relaxations, and any other method is a single point on those of r²SCAN+rVV10. A film is a bulk cell, strained from its own composition's stress-free polar phase. This phase takes its lowest orientation on that plane in r²SCAN+rVV10, while the polar one that it's set against isn't turned. The other methods mostly keep that orientation, which needn't be their lowest. The nearest checks against measurements follow, for r²SCAN+rVV10. The tetragonal phase's energy over the monoclinic's at 0 K, against the heats of that change in hot HfO2 and ZrO2: 28% too high on 2 values (mark 30%); the change is 98% off. This missed our marks. Whether the dopants with which one lab found a high remanent polarisation (Y, La, Sr, Ba, Nd, Sm and Er) favour polar over monoclinic HfO2, at 6.25%, more than those with a low one (Al, Ga, In, Mg, Co and Ni): 42 of 42 pairs go the right way. This met our marks. The order within either group wasn't tested. Which way HfO2's phases move with more Y, Sr, Ba, Mg or Ce, against experiment: 5 of 6 go the right way. This met our marks. The wrong one is Mg's."], "members": [{"member": "Hf0.5Zr0.5O2", "r²SCAN+rVV10": 0.0, "r²SCAN": 0.0, "PBEsol": 0.0, "LDA": 0.0, "HSE06": 0.0}, {"member": "HfO2", "r²SCAN+rVV10": 0.0, "r²SCAN": 0.0, "PBEsol": 0.0, "LDA": 0.0, "HSE06": 0.0}, {"member": "ZrO2", "r²SCAN+rVV10": 0.0, "r²SCAN": 0.0, "PBEsol": 0.0, "LDA": 0.0, "HSE06": 0.0}], "agreement": {"margin": 2.0, "all methods": {"on_each_member's_sign": {"agree": 0, "disagree": 0, "too_close_to_tell": 3}, "on_each_pair's_order": {"agree": 0, "disagree": 0, "too_close_to_tell": 3}}, "r²SCAN against r²SCAN+rVV10": {"on_each_member's_sign": {"agree": 0, "disagree": 0, "too_close_to_tell": 3}, "on_each_pair's_order": {"agree": 0, "disagree": 0, "too_close_to_tell": 3}, "mean_difference": 0.0, "mean_absolute_difference_as_percent_of_the_mean_size": null, "mean_absolute_difference_in_changes_between_members_as_percent_of_their_mean_size": null}, "PBEsol against r²SCAN+rVV10": {"on_each_member's_sign": {"agree": 0, "disagree": 0, "too_close_to_tell": 3}, "on_each_pair's_order": {"agree": 0, "disagree": 0, "too_close_to_tell": 3}, "mean_difference": 0.0, "mean_absolute_difference_as_percent_of_the_mean_size": null, "mean_absolute_difference_in_changes_between_members_as_percent_of_their_mean_size": null}, "LDA against r²SCAN+rVV10": {"on_each_member's_sign": {"agree": 0, "disagree": 0, "too_close_to_tell": 3}, "on_each_pair's_order": {"agree": 0, "disagree": 0, "too_close_to_tell": 3}, "mean_difference": 0.0, "mean_absolute_difference_as_percent_of_the_mean_size": null, "mean_absolute_difference_in_changes_between_members_as_percent_of_their_mean_size": null}, "HSE06 against r²SCAN+rVV10": {"on_each_member's_sign": {"agree": 0, "disagree": 0, "too_close_to_tell": 3}, "on_each_pair's_order": {"agree": 0, "disagree": 0, "too_close_to_tell": 3}, "mean_difference": 0.0, "mean_absolute_difference_as_percent_of_the_mean_size": null, "mean_absolute_difference_in_changes_between_members_as_percent_of_their_mean_size": null}}}, {"quantity": "the polar phase's gap, in eV", "methods_and_checks": ["DFT, from structures that the learned potential PET-MAD proposed. Each semilocal functional has its own relaxations, and any other method is a single point on those of r²SCAN+rVV10. A film is a bulk cell, strained from its own composition's stress-free polar phase. The gap counts a defect's level. The nearest checks against measurements follow. The HSE06 gap, against a film of Hf0.5Zr0.5O2: 6% too high on 1 value (mark 10%). This met our marks."], "members": [{"member": "Hf0.5Zr0.5O2", "r²SCAN+rVV10": 4.05, "r²SCAN": 4.07, "PBEsol": 3.6, "LDA": 3.62, "HSE06": 5.18}, {"member": "HfO2", "r²SCAN+rVV10": 4.26, "r²SCAN": 4.3, "PBEsol": 3.78, "LDA": 3.77, "HSE06": 5.4}, {"member": "ZrO2", "r²SCAN+rVV10": 4.04, "r²SCAN": 4.06, "PBEsol": 3.59, "LDA": 3.6, "HSE06": 5.16}], "agreement": {"margin": 0.03, "all methods": {"on_each_member's_sign": {"agree": 3, "disagree": 0}, "on_each_pair's_order": {"agree": 2, "disagree": 0, "too_close_to_tell": 1}}, "r²SCAN against r²SCAN+rVV10": {"on_each_member's_sign": {"agree": 3, "disagree": 0}, "on_each_pair's_order": {"agree": 2, "disagree": 0, "too_close_to_tell": 1}, "mean_difference": 0.0267, "mean_absolute_difference_as_percent_of_the_mean_size": 0.6, "mean_absolute_difference_in_changes_between_members_as_percent_of_their_mean_size": 9.1}, "PBEsol against r²SCAN+rVV10": {"on_each_member's_sign": {"agree": 3, "disagree": 0}, "on_each_pair's_order": {"agree": 2, "disagree": 0, "too_close_to_tell": 1}, "mean_difference": -0.46, "mean_absolute_difference_as_percent_of_the_mean_size": 11.2, "mean_absolute_difference_in_changes_between_members_as_percent_of_their_mean_size": 13.6}, "LDA against r²SCAN+rVV10": {"on_each_member's_sign": {"agree": 3, "disagree": 0}, "on_each_pair's_order": {"agree": 2, "disagree": 0, "too_close_to_tell": 1}, "mean_difference": -0.453, "mean_absolute_difference_as_percent_of_the_mean_size": 11.0, "mean_absolute_difference_in_changes_between_members_as_percent_of_their_mean_size": 27.3}, "HSE06 against r²SCAN+rVV10": {"on_each_member's_sign": {"agree": 3, "disagree": 0}, "on_each_pair's_order": {"agree": 2, "disagree": 0, "too_close_to_tell": 1}, "mean_difference": 1.13, "mean_absolute_difference_as_percent_of_the_mean_size": 27.4, "mean_absolute_difference_in_changes_between_members_as_percent_of_their_mean_size": 9.1}}}, {"quantity": "the barrier to uniform reversal by the tetragonal structure, in meV per formula unit", "methods_and_checks": ["DFT, from structures that the learned potential PET-MAD proposed. Each semilocal functional has its own relaxations, and any other method is a single point on those of r²SCAN+rVV10. A film is a bulk cell, strained from its own composition's stress-free polar phase. A barrier is its top over the starting state, so it leaves out the larger climb from any lower structure on the way. Barriers have no measured values. The nearest checks against measurements follow, for r²SCAN+rVV10. The steepest slope of a uniform reversal's energy against its polarisation, on the route where it's least, against the coercive fields along c of (111) HfO2 films with Ce, Y or Zr: 7.7 times as large on 5 values (mark 50%). This missed our marks. Films switch by nuclei and moving walls."], "members": [{"member": "Hf0.5Zr0.5O2", "r²SCAN+rVV10": 49.2, "r²SCAN": 47.0, "PBEsol": 47.9, "LDA": 50.2, "HSE06": 43.4}, {"member": "HfO2", "r²SCAN+rVV10": 55.9, "r²SCAN": 50.4, "PBEsol": 51.8, "LDA": 56.6, "HSE06": 45.9}, {"member": "ZrO2", "note": "No value, as the reversed state relaxed to a structure nearer to the tetragonal phase."}], "agreement": {"margin": 2.0, "all methods": {"on_each_member's_sign": {"agree": 2, "disagree": 0}, "on_each_pair's_order": {"agree": 1, "disagree": 0}}, "r²SCAN against r²SCAN+rVV10": {"on_each_member's_sign": {"agree": 2, "disagree": 0}, "on_each_pair's_order": {"agree": 1, "disagree": 0}, "mean_difference": -3.85, "mean_absolute_difference_as_percent_of_the_mean_size": 7.3, "mean_absolute_difference_in_changes_between_members_as_percent_of_their_mean_size": 49.3}, "PBEsol against r²SCAN+rVV10": {"on_each_member's_sign": {"agree": 2, "disagree": 0}, "on_each_pair's_order": {"agree": 1, "disagree": 0}, "mean_difference": -2.7, "mean_absolute_difference_as_percent_of_the_mean_size": 5.1, "mean_absolute_difference_in_changes_between_members_as_percent_of_their_mean_size": 41.8}, "LDA against r²SCAN+rVV10": {"on_each_member's_sign": {"agree": 2, "disagree": 0}, "on_each_pair's_order": {"agree": 1, "disagree": 0}, "mean_difference": 0.85, "mean_absolute_difference_as_percent_of_the_mean_size": 1.6, "mean_absolute_difference_in_changes_between_members_as_percent_of_their_mean_size": 4.5}, "HSE06 against r²SCAN+rVV10": {"on_each_member's_sign": {"agree": 2, "disagree": 0}, "on_each_pair's_order": {"agree": 1, "disagree": 0}, "mean_difference": -7.9, "mean_absolute_difference_as_percent_of_the_mean_size": 15.0, "mean_absolute_difference_in_changes_between_members_as_percent_of_their_mean_size": 62.7}}}, {"quantity": "the barrier to uniform reversal across the cation planes, in meV per formula unit", "methods_and_checks": ["DFT, from structures that the learned potential PET-MAD proposed. Each semilocal functional has its own relaxations, and any other method is a single point on those of r²SCAN+rVV10. A film is a bulk cell, strained from its own composition's stress-free polar phase. A barrier is its top over the starting state, so it leaves out the larger climb from any lower structure on the way. Barriers have no measured values. The nearest checks against measurements follow, for r²SCAN+rVV10. The steepest slope of a uniform reversal's energy against its polarisation, on the route where it's least, against the coercive fields along c of (111) HfO2 films with Ce, Y or Zr: 7.7 times as large on 5 values (mark 50%). This missed our marks. Films switch by nuclei and moving walls."], "members": [{"member": "Hf0.5Zr0.5O2", "r²SCAN+rVV10": 144.8, "r²SCAN": 157.6, "PBEsol": 143.2, "LDA": 139.6, "HSE06": 172.4}, {"member": "HfO2", "r²SCAN+rVV10": 158.0, "r²SCAN": 171.7, "PBEsol": 156.2, "LDA": 151.9, "HSE06": 183.7}, {"member": "ZrO2", "r²SCAN+rVV10": 131.0, "r²SCAN": 143.6, "PBEsol": 130.4, "LDA": 127.6, "HSE06": 161.9}], "agreement": {"margin": 2.0, "all methods": {"on_each_member's_sign": {"agree": 3, "disagree": 0}, "on_each_pair's_order": {"agree": 3, "disagree": 0}}, "r²SCAN against r²SCAN+rVV10": {"on_each_member's_sign": {"agree": 3, "disagree": 0}, "on_each_pair's_order": {"agree": 3, "disagree": 0}, "mean_difference": 13.0, "mean_absolute_difference_as_percent_of_the_mean_size": 9.0, "mean_absolute_difference_in_changes_between_members_as_percent_of_their_mean_size": 4.1}, "PBEsol against r²SCAN+rVV10": {"on_each_member's_sign": {"agree": 3, "disagree": 0}, "on_each_pair's_order": {"agree": 3, "disagree": 0}, "mean_difference": -1.33, "mean_absolute_difference_as_percent_of_the_mean_size": 0.9, "mean_absolute_difference_in_changes_between_members_as_percent_of_their_mean_size": 4.4}, "LDA against r²SCAN+rVV10": {"on_each_member's_sign": {"agree": 3, "disagree": 0}, "on_each_pair's_order": {"agree": 3, "disagree": 0}, "mean_difference": -4.9, "mean_absolute_difference_as_percent_of_the_mean_size": 3.4, "mean_absolute_difference_in_changes_between_members_as_percent_of_their_mean_size": 10.0}, "HSE06 against r²SCAN+rVV10": {"on_each_member's_sign": {"agree": 3, "disagree": 0}, "on_each_pair's_order": {"agree": 3, "disagree": 0}, "mean_difference": 28.1, "mean_absolute_difference_as_percent_of_the_mean_size": 19.4}}}, {"quantity": "the barrier on the lowest free path found, in meV per formula unit", "methods_and_checks": ["DFT, from structures that the learned potential PET-MAD proposed. Each semilocal functional has its own relaxations, and any other method is a single point on those of r²SCAN+rVV10. A film is a bulk cell, strained from its own composition's stress-free polar phase. A barrier is its top over the starting state, so it leaves out the larger climb from any lower structure on the way. On a free path the rows of atoms needn't reverse in step, so its barrier depends on the cell's size. The main method is r²SCAN+rVV10. The other methods have only the saddle that is highest in the main one. Barriers have no measured values. The nearest checks against measurements follow, for r²SCAN+rVV10. The steepest slope of a uniform reversal's energy against its polarisation, on the route where it's least, against the coercive fields along c of (111) HfO2 films with Ce, Y or Zr: 7.7 times as large on 5 values (mark 50%). This missed our marks. Films switch by nuclei and moving walls."], "members": [{"member": "Hf0.5Zr0.5O2", "note": "Its own record lists a doubt. The free path's top lies at 1.13 eV a cell in PET-MAD and 0.75 in r²SCAN+rVV10, where an atom has moved 0.53 Å from the path. So the search is a poor guide here, and it wasn't tested that this saddle still joins the two states.", "PBEsol": 24.4}, {"member": "HfO2", "r²SCAN+rVV10": 44.3, "r²SCAN": 40.8, "PBEsol": 40.6, "LDA": 44.7, "HSE06": 37.6}, {"member": "ZrO2", "note": "Not every route had a reversed state to search towards.", "r²SCAN+rVV10": 23.1, "r²SCAN": 21.3, "PBEsol": 23.9, "LDA": 25.5, "HSE06": 21.3}]}, {"quantity": "the polarisation that reverses by the tetragonal structure, in μC/cm²", "methods_and_checks": ["DFT, from structures that the learned potential PET-MAD proposed. Each semilocal functional has its own relaxations, and any other method is a single point on those of r²SCAN+rVV10. A film is a bulk cell, strained from its own composition's stress-free polar phase. The nearest checks against measurements follow, for r²SCAN+rVV10. The polarisation by the tetragonal route, against spontaneous ones inferred from Y-doped HfO2 films: 12% off on 3 values (mark 20%). This met our marks. That polarisation, against √3 times the remanent one of (111) HfO2 films with Ce, Y or Zr: 2.1 times as large on 5 values (mark 20%); the changes are 46% off; 2 of 2 go the right way. This missed our marks. A remanent value counts only the part of a film that is polar and switches."], "members": [{"member": "Hf0.5Zr0.5O2", "r²SCAN+rVV10": 42.8, "r²SCAN": 40.3, "PBEsol": 44.3, "LDA": 47.0}, {"member": "HfO2", "r²SCAN+rVV10": 44.3, "r²SCAN": 41.6, "PBEsol": 45.3, "LDA": 48.3}, {"member": "ZrO2", "note": "No value, as the reversed state relaxed to a structure nearer to the tetragonal phase."}], "agreement": {"margin": 0.3, "all methods": {"on_each_member's_sign": {"agree": 2, "disagree": 0}, "on_each_pair's_order": {"agree": 1, "disagree": 0}}, "r²SCAN against r²SCAN+rVV10": {"on_each_member's_sign": {"agree": 2, "disagree": 0}, "on_each_pair's_order": {"agree": 1, "disagree": 0}, "mean_difference": -2.6, "mean_absolute_difference_as_percent_of_the_mean_size": 6.0, "mean_absolute_difference_in_changes_between_members_as_percent_of_their_mean_size": 13.3}, "PBEsol against r²SCAN+rVV10": {"on_each_member's_sign": {"agree": 2, "disagree": 0}, "on_each_pair's_order": {"agree": 1, "disagree": 0}, "mean_difference": 1.25, "mean_absolute_difference_as_percent_of_the_mean_size": 2.9, "mean_absolute_difference_in_changes_between_members_as_percent_of_their_mean_size": 33.3}, "LDA against r²SCAN+rVV10": {"on_each_member's_sign": {"agree": 2, "disagree": 0}, "on_each_pair's_order": {"agree": 1, "disagree": 0}, "mean_difference": 4.1, "mean_absolute_difference_as_percent_of_the_mean_size": 9.4, "mean_absolute_difference_in_changes_between_members_as_percent_of_their_mean_size": 13.3}}}, {"quantity": "the polarisation that reverses across the cation planes, in μC/cm²", "methods_and_checks": ["DFT, from structures that the learned potential PET-MAD proposed. Each semilocal functional has its own relaxations, and any other method is a single point on those of r²SCAN+rVV10. A film is a bulk cell, strained from its own composition's stress-free polar phase. The nearest checks against measurements follow, for r²SCAN+rVV10. The polarisation by the tetragonal route, against spontaneous ones inferred from Y-doped HfO2 films: 12% off on 3 values (mark 20%). This met our marks. That polarisation, against √3 times the remanent one of (111) HfO2 films with Ce, Y or Zr: 2.1 times as large on 5 values (mark 20%); the changes are 46% off; 2 of 2 go the right way. This missed our marks. A remanent value counts only the part of a film that is polar and switches."], "members": [{"member": "Hf0.5Zr0.5O2", "r²SCAN+rVV10": 72.8, "r²SCAN": 74.3, "PBEsol": 71.5, "LDA": 71.1}, {"member": "HfO2", "r²SCAN+rVV10": 72.4, "r²SCAN": 74.0, "PBEsol": 71.4, "LDA": 70.6}, {"member": "ZrO2", "r²SCAN+rVV10": 73.7, "r²SCAN": 75.1, "PBEsol": 72.1, "LDA": 71.9}], "agreement": {"margin": 0.3, "all methods": {"on_each_member's_sign": {"agree": 3, "disagree": 0}, "on_each_pair's_order": {"agree": 2, "disagree": 0, "too_close_to_tell": 1}}, "r²SCAN against r²SCAN+rVV10": {"on_each_member's_sign": {"agree": 3, "disagree": 0}, "on_each_pair's_order": {"agree": 2, "disagree": 0, "too_close_to_tell": 1}, "mean_difference": 1.5, "mean_absolute_difference_as_percent_of_the_mean_size": 2.1, "mean_absolute_difference_in_changes_between_members_as_percent_of_their_mean_size": 15.4}, "PBEsol against r²SCAN+rVV10": {"on_each_member's_sign": {"agree": 3, "disagree": 0}, "on_each_pair's_order": {"agree": 2, "disagree": 0, "too_close_to_tell": 1}, "mean_difference": -1.3, "mean_absolute_difference_as_percent_of_the_mean_size": 1.8, "mean_absolute_difference_in_changes_between_members_as_percent_of_their_mean_size": 46.2}, "LDA against r²SCAN+rVV10": {"on_each_member's_sign": {"agree": 3, "disagree": 0}, "on_each_pair's_order": {"agree": 3, "disagree": 0}, "mean_difference": -1.77, "mean_absolute_difference_as_percent_of_the_mean_size": 2.4, "mean_absolute_difference_in_changes_between_members_as_percent_of_their_mean_size": 7.7}}}]}